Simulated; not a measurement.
{"conductor": "Cu2Al3 (D513)", "space_group": "P-3m1 (164)", "shape": "a free-standing (10-10) film with both faces ending in Al", "atoms_in_the_bare_cut's_repeat": "Al7Cu4", "nominal_thickness_nm_at_r²SCAN's_lattice": 0.78, "series": ["The (10-10) films of Cu2Al3 (D513) with both faces ending in Al", "Conductors' bare films of about 0.7 nm in thickness"], "about": "The ballistic conductance counts the channels that are open along the current, with the atoms at rest. It's the most that this perfect periodic structure could pass, with ideal contacts, and isn't a resistivity: a real line conducts far less once it's longer than a mean free path, and roughness can scatter its surface's states most.", "method": "Plane-wave PAW DFT in VASP, in r²SCAN, PBEsol and RPBE, at 450 eV, with the datasets Al and Cu, about 15 Å of vacuum and no dipole correction. The structure is r²SCAN's, and in PBEsol and RPBE it's scaled evenly to that method's own bulk volume, without being relaxed again. The self-consistent run, which gives the work function, has a Gaussian smearing of 0.06 eV, and k-points that span 60 Å or more. In its fixed potential we took the bands and their slopes at 787 k-points in r²SCAN, on a mesh that is 3 times as fine near the Fermi level. Our own script then continued each level linearly across its cell of that mesh, found the chemical potential at 300 K, and averaged the number of open channels over the electrons' energies. The bulk's values are calculated likewise, along the same direction. The nominal thickness is that of a layer that holds the conductor's atoms at the bulk's mean volume for an atom. The excess energy is at 0 K, over as much of the bulk crystal as its atoms make, with the rest as Al metal. That is a lower bound, as the conductor may form a richer compound before it can stand beside that element. 1 fΩ m² is 10⁻¹⁵ Ω m², and one quantum is 77.5 µS.", "structure_found_by": "It's a flat cut through the crystal. It keeps r²SCAN's bulk lattice along its plane, in the shortest repeat. PBEsol relaxed all its atoms, both as cut and from a shaken start with no symmetry. The shaken one ended no lower, to within 5 meV, so r²SCAN then relaxed the other. Longer repeats and other packings weren't searched, so it needn't be the lowest form, and a real film might reconstruct or break up. r²SCAN's relaxation has 0.1 eV of smearing, and k-points that span 40 Å or more. With those it also tried a start with parallel moments and one with mixed signs. No moment of 0.1 μB stayed that lowers the cell by 3 meV, so the final runs start with no spin.", "tests": "Our sums gave free electrons' exact conductance within 1% in one, two and three dimensions, but they can miscount at a node or a small gap, usually upwards, unless the mesh there is very fine. Several metals' bulk conductances are within about 1% of those that a second code, our DFT code, gave by another method, and CoSi's and CuAl2's within 3%. A finer mesh moved most tested bulks' by at most about 1%. In seven films, of Cu, Ru, Mo, NiAl, MoP, CoSi and NbAs, a cutoff of 600 eV, 5 Å more vacuum, denser k-points or a finer mesh for the bands moved r²SCAN's conductance by at most 1.1%, its excess energy by 0.4% and its work function by 0.03 eV (0.7%). ", "lab_check": "The conductance hasn't been checked against measurements. The work functions missed our check, on 24 clean faces of ten elements, in films of 1.5 nm or more, against Derry, Kern and Worth's recommended values (as arXiv:1902.07811 quotes them). On average r²SCAN's were 0.28 eV (5.9%) off, PBEsol's 0.20 eV (4.2%) and RPBE's 0.41 eV (8.7%), mostly too low, where our mark was 5%. Their changes between faces were 38 to 43% off, against a mark of 35%, though about 89% had the right sign.", "results": {"r²SCAN": {"ballistic_conductance_along": {"[1-210]": {"in_quanta_of_2e2_over_h_per_nm_of_width": 9.05, "per_area_of_the_cross_section_per_fOhm_m2": 0.899, "the_bulk's_per_fOhm_m2": 0.547, "over_the_bulk's": 1.64, "quanta_with_the_chemical_potential_shifted_by_eV": {"-0.2": 7.74, "-0.1": 7.99, "+0.1": 9.27, "+0.2": 8.24}, "conductivity_over_the_bulk's_if_all_states_had_one_lifetime": 1.44}, "[0001]": {"in_quanta_of_2e2_over_h_per_nm_of_width": 5.09, "per_area_of_the_cross_section_per_fOhm_m2": 0.505, "the_bulk's_per_fOhm_m2": 0.532, "over_the_bulk's": 0.95, "quanta_with_the_chemical_potential_shifted_by_eV": {"-0.2": 4.95, "-0.1": 4.98, "+0.1": 4.97, "+0.2": 4.74}, "conductivity_over_the_bulk's_if_all_states_had_one_lifetime": 0.615}}, "density_of_states_at_the_chemical_potential_per_eV_and_atom_of_the_conductor": 0.381, "the_bulk's_density_of_states": 0.19, "work_function_eV": 4.43, "excess_energy_eV_per_atom": 0.335, "excess_energy_per_nominal_surface_J_m2": 1.45}, "PBEsol": {"lengths_scaled_by": 1.0001, "ballistic_conductance_along": {"[1-210]": {"in_quanta_of_2e2_over_h_per_nm_of_width": 9.37, "per_area_of_the_cross_section_per_fOhm_m2": 0.93, "the_bulk's_per_fOhm_m2": 0.58, "over_the_bulk's": 1.6, "quanta_with_the_chemical_potential_shifted_by_eV": {"-0.2": 7.9, "-0.1": 8.21, "+0.1": 9.45, "+0.2": 8.21}, "conductivity_over_the_bulk's_if_all_states_had_one_lifetime": 1.47}, "[0001]": {"in_quanta_of_2e2_over_h_per_nm_of_width": 5.24, "per_area_of_the_cross_section_per_fOhm_m2": 0.52, "the_bulk's_per_fOhm_m2": 0.572, "over_the_bulk's": 0.909, "quanta_with_the_chemical_potential_shifted_by_eV": {"-0.2": 5.08, "-0.1": 5.13, "+0.1": 5.27, "+0.2": 4.91}, "conductivity_over_the_bulk's_if_all_states_had_one_lifetime": 0.635}}, "density_of_states_at_the_chemical_potential_per_eV_and_atom_of_the_conductor": 0.39, "the_bulk's_density_of_states": 0.234, "work_function_eV": 4.38, "excess_energy_eV_per_atom": 0.332, "excess_energy_per_nominal_surface_J_m2": 1.43}, "RPBE": {"lengths_scaled_by": 1.0197, "ballistic_conductance_along": {"[1-210]": {"in_quanta_of_2e2_over_h_per_nm_of_width": 9.43, "per_area_of_the_cross_section_per_fOhm_m2": 0.918, "the_bulk's_per_fOhm_m2": 0.608, "over_the_bulk's": 1.51, "quanta_with_the_chemical_potential_shifted_by_eV": {"-0.2": 7.82, "-0.1": 8.51, "+0.1": 8.98, "+0.2": 7.93}, "conductivity_over_the_bulk's_if_all_states_had_one_lifetime": 1.43}, "[0001]": {"in_quanta_of_2e2_over_h_per_nm_of_width": 5.09, "per_area_of_the_cross_section_per_fOhm_m2": 0.496, "the_bulk's_per_fOhm_m2": 0.614, "over_the_bulk's": 0.807, "quanta_with_the_chemical_potential_shifted_by_eV": {"-0.2": 4.92, "-0.1": 5.03, "+0.1": 5.15, "+0.2": 5.04}, "conductivity_over_the_bulk's_if_all_states_had_one_lifetime": 0.568}}, "density_of_states_at_the_chemical_potential_per_eV_and_atom_of_the_conductor": 0.401, "the_bulk's_density_of_states": 0.274, "work_function_eV": 4.32, "excess_energy_eV_per_atom": 0.277, "excess_energy_per_nominal_surface_J_m2": 1.15}}, "agreement_on_the_conductance_per_area": {"[1-210]": {"range_across_methods_as_percent_of_their_mean": 3, "it_is": "above the bulk's in every method"}, "[0001]": {"range_across_methods_as_percent_of_their_mean": 5, "it_is": "below the bulk's in every method"}}, "inside_the_film": {"about": "In r²SCAN. The shares of the conductance along [1-210] weigh each state by its projections on the atoms' spheres, which favour d orbitals.", "layers": 7, "spacings_of_the_top_layers_in_the_bulk_and_here_A": [[1.182, 1.18], [1.182, 1.237], [1.182, 1.21]], "percent_of_the_conductance_by_layer_from_the_top": [["Al", 11.3], ["AlCu", 20.0], ["AlCu", 15.7], ["Al", 5.9], ["AlCu", 15.7], ["AlCu", 20.0], ["Al", 11.3]]}, "structure_in_r²SCAN": {"repeat_A": [[4.0963, 0.0, 0.0], [0.0, 4.9895, 0.0]], "currents'_directions": {"[1-210]": [1.0, 0.0, 0.0], "[0001]": [0.0, 1.0, 0.0]}, "atoms_A": [["Al", 0.0, -0.024, 7.423], ["Cu", 2.048, 4.274, 8.65], ["Al", 2.048, 1.787, 8.556], ["Cu", 0.0, 0.782, 9.851], ["Al", 0.0, 3.238, 9.828], ["Al", 2.048, 0.0, 11.05], ["Cu", 0.0, 4.208, 12.249], ["Al", 0.0, 1.751, 12.272], ["Cu", 2.048, 0.716, 13.45], ["Al", 2.048, 3.202, 13.544], ["Al", 0.0, 0.024, 14.677]]}, "run_times": ["r²SCAN relaxation of a bulk crystal, in VASP, 4 runs (1 to 5 atoms): 12 to 263 s each on 16 vCPUs (AMD EPYC).", "r²SCAN bands of a bulk crystal, in VASP (5 atoms): 396 s on 32 vCPUs (AMD EPYC).", "PBEsol relaxation of a bulk crystal, in VASP, 4 runs (1 to 5 atoms): 6 to 96 s each on 16 vCPUs (AMD EPYC).", "PBEsol bands of a bulk crystal, in VASP (5 atoms): 164 s on 32 vCPUs (AMD EPYC).", "RPBE relaxation of a bulk crystal, in VASP, 4 runs (1 to 5 atoms): 6 to 106 s each on 16 vCPUs (AMD EPYC, Intel Xeon).", "RPBE bands of a bulk crystal, in VASP (5 atoms): 156 s on 32 vCPUs (AMD EPYC).", "PBEsol relaxation of a film, in VASP, 2 runs (11 atoms): 221 to 515 s each on 16 vCPUs (AMD EPYC).", "r²SCAN relaxation of a film, in VASP (11 atoms): 1,107 s on 16 vCPUs (Intel Xeon).", "r²SCAN single point of a film, in VASP, 2 runs (11 atoms): 570 to 579 s each on 16 vCPUs (AMD EPYC).", "r²SCAN bands of a film, in VASP (11 atoms): 4,488 s on 16 vCPUs (Intel Xeon).", "r²SCAN single point of a bulk crystal, in VASP, 2 runs (1 to 5 atoms): 20 to 642 s each on 16 vCPUs (AMD EPYC).", "PBEsol bands of a film, in VASP (11 atoms): 3,835 s on 16 vCPUs (Intel Xeon).", "PBEsol single point of a bulk crystal, in VASP, 2 runs (1 to 5 atoms): 5 to 229 s each on 16 vCPUs (AMD EPYC).", "RPBE bands of a film, in VASP (11 atoms): 2,694 s on 16 vCPUs (AMD EPYC).", "RPBE single point of a bulk crystal, in VASP, 2 runs (1 to 5 atoms): 37 to 186 s each on 16 vCPUs (AMD EPYC, Intel Xeon)."]}